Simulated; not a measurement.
{"formula": "NaAgNpCl6", "space_group": "P-31c", "property": "refractive index and optical absorption", "method": {"name": "r²SCAN+rVV10 by independent particles, moved to HSE06's gap, without excitons, local fields, phonons or spin–orbit coupling", "program": "dft", "known_error": "We have no test on magnets, and in our tests on 54 other crystals with direct gaps over 1.2 eV, it missed the refractive index measured below the gap by 3% on average."}, "notes": ["In a magnet one shift for all transitions is crude, and those within an ion's own shell, which colour many such crystals, are missing. With Np, spin–orbit coupling could lower the edge by anything from almost nothing to about 1.2 eV, and no value from this spectrum is corrected for that. If p, d or f levels of Np form a band edge, spin–orbit coupling mixes them, which can brighten a weak or forbidden transition, though not one that parity forbids. r²SCAN+rVV10 misplaces the f levels of Np, so the transitions from or to them are unreliable.", "Spin–orbit coupling, which is left out, splits a partly filled f shell, and may change the gap and this spectrum markedly.", "The onsets share the error of HSE06's gap. We have no test on such magnets, and in our tests on four magnetic dioxides of actinides HSE06 missed the measured gap by 0.3 eV on average.", "The remaining notes are on the crystal's structure and ground state.", "A partly filled 5f shell has several states in r²SCAN, and a calculation can end in one that is up to 0.1 eV per atom above the lowest, with another gap and another ranking of the magnetic orders.", "The ground state's moments on neptunium are the spins alone, without the orbital moments that spin–orbit coupling brings. The real moments on neptunium, and their order, may be quite different, or they may vanish.", "r²SCAN puts the filled 5f levels of neptunium too high and the empty ones too low, so the real gap may be much wider than r²SCAN's, as it was by 1.5 to 2 eV in our tests of three dioxides.", "With spin–orbit coupling a gap in r²SCAN+rVV10 is usually too narrow, so it needn't be nearer the real one than the gap without.", "r²SCAN+rVV10 can choose the wrong magnetic order, or give one to a crystal that really has none."], "caution": "The crystal's structure or ground state is in some doubt; see the notes after the results.", "values": {"refractive_index_at_long_wavelengths": 1.85, "electronic_permittivity": 3.44, "refractive_index_at_589_nm": 1.91, "birefringence_at_long_wavelengths": 0.008, "birefringence_at_589_nm": 0.006, "abbe_number": 17, "onset_of_direct_absorption_at_1_per_μm_eV": 3.13, "onset_above_band_gap_eV": 0.05, "onset_of_direct_absorption_at_10_per_μm_eV": 3.74, "direct_absorption_at_589_nm_per_μm": 0, "efficiency_of_an_ideal_solar_cell_0.5_μm_thick_by_direct_absorption_percent": 3.2}, "structure": {"cell": {"a": 6.769, "c": 11.813}, "sites": [["Na", "2c", "1/3", "2/3", 0.25], ["Ag", "2b", 0, 0, 0], ["Np", "2d", "2/3", "1/3", 0.25], ["Cl", "12i", 0.0156, 0.348, 0.6246]], "relaxed_in": "r²SCAN+rVV10", "starting_structure": "a calculated one from the Alexandria database"}, "ground_state": {"method": "r²SCAN+rVV10", "program": "dft", "energy_above_hull_meV_per_atom": 3, "magnetic_order": "ferromagnetic", "kind_of_order_is_decided_in_this_method": false}, "notes_on_the_results": {"notes": ["Every transition is moved up by 1.53 eV, which makes the least direct gap 3.12 eV, as in HSE06. The band gap in HSE06 is 3.08 eV, and without a phonon or the flip of a spin nothing is absorbed between the two.", "The transition across r²SCAN+rVV10's least direct gap, at M, is weak: its Kane energy 2|p|²/m is 0.07 eV, as a mean over polarisations (0.09 across c and 0.03 along c). That is summed over the 3 transitions within about 0.03 eV of the lowest. The first transition at that point whose mean Kane energy is 1 eV or more lies 2.83 eV higher.", "The polarisations' onsets lie close together: their spread, from where one reaches 1 per μm to where all do, is 0.02 eV.", "Up to 10 eV, the mean ε₂, smoothed by 0.1 eV, has 6 peaks, of which the lowest in energy and the most prominent are 0.77 at 3.3 eV, 1.4 at 4.6 eV, 2.9 at 6.4 eV and 3.1 at 8.9 eV.", "Sunlight (AM1.5G) offers 1.4 mA/cm² above the band gap of 3.08 eV, of which a film 500 nm thick on a mirror, with no reflection at its front, absorbs 1.2. With only the radiative loss of a perfect absorber with that gap, a film's efficiency would be 3.2%.", "The remaining notes are on the crystal's structure and ground state.", "The magnetic order is undecided, since the lowest states are too close to rank with confidence."]}, "run_times": {"this_property": ["HSE06 single point with band energies, 2 runs (18 atoms, 18 k-points, bands at 5 k-points, spin-polarised): 6.2 to 7.9 min each on 16 vCPUs (Intel Xeon).", "PBEsol+U single point, 2 runs (18 atoms, 12 k-points, spin-polarised): 30 to 65 s each on 4 vCPUs (Intel Xeon).", "PBEsol+U single point (18 atoms, 12 k-points, spin-polarised): 42 s on 16 vCPUs (Intel Xeon).", "PBEsol+U search for the lowest filling of the orbitals (18 atoms, 12 k-points, spin-polarised, light settings): 6.2 min on 4 vCPUs (Intel Xeon).", "r²SCAN+rVV10 single point with independent-particle optics, 2 runs (18 atoms, 96 k-points, spin-polarised): 4.5 min (1 k-point for the optics, 56 empty bands) and 37 min (109 empty bands, k·p interpolation between the k-points) on 16 vCPUs (Intel Xeon).", "Together these used 16 vCPU-hours."]}}